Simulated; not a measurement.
{"formula": "SnO2", "crystal": "SnO2", "space_group": "P4_2/mnm", "property": "how much a point defect lowers the lattice thermal conductivity", "of": {"defect": "Mn on Sn's site", "site": "2a (0, 0, 0)", "charge": 0, "unpaired_electrons": 3, "guest's_distance_from_that_site_in_r²SCAN_Å": 0.0, "masses_amu": {"Mn": 54.9, "Sn": 118.7}, "1e20_per_cm3_as_percent_of_the_atoms": 0.12}, "series": ["Defects on Sn's site in SnO2, at a charge of 0, as scatterers of heat", "Mn on Sn's site in SnO2, at each charge, as a scatterer of heat", "Mn on Sn's site in different crystals, at a charge of 0, as a scatterer of heat"], "method": {"programs": "VASP 6.6.1 for the forces, phono3py 4.13 for three-phonon scattering and the Boltzmann equation, FourPhonon 1.3 for four-phonon scattering, and our own scripts for the sum over the three lowest branches, isotope scattering (by Tamura's formula), relaxations, force constants and T-matrix", "steps": ["The defect's spin and starting structure were taken from a separate search of ours in VASP, among several structures. By that search's energies in r²SCAN, set against HSE06's band edges, this is its stable charge for Fermi levels from 0 to 2.85 eV above the valence-band top, in a gap of 2.85 eV.", "It was relaxed in r²SCAN in supercells of 72 and 192 sites, and from r²SCAN's structure in HSE06 and in PBEsol in 72, each at that method's own lattice constants, with its spin held. Its distances and stretching constants are given for the large supercell in r²SCAN, and for the small one in the other two. ", "In each of those, force constants were calculated for the guest and its first neighbours, and for any far-moved or spin-bearing atoms and their neighbours, by moves of ±0.02 Å, with symmetry used for equivalent atoms. In r²SCAN's small supercell that was done for the nearest 9 atoms, out to about the second neighbours, and every method takes the outer ones' part from there. HSE06 and PBEsol take the change from the small supercell to the large one from r²SCAN. Further out, to about 9 Å, the change in the force constants comes from the defect's strain and the pure crystal's third-order constants.", "Each phonon's rate of scattering is the T-matrix's, which holds to all orders for one defect in an endless crystal (after Mingo and others, 2010). It's averaged over the defect's orientations, multiplied by the concentration, and added to the phonon's other rates. A rate that is given for a frequency is a weighted mean over the phonons within about 12% of it, each scaled to it as the fourth power (or within about 20% and as the square, for the pure crystal's). So near a sharp resonance it can be far from the rate at that very frequency. Mass and bonds interfere, so their separate parts don't add up to the whole. A resonance here is a frequency at which one scattering channel's phase shift rises through an odd multiple of π/2, where that channel scatters as strongly as it can. It may be sharp or very broad, and is counted only if the shift goes on by at least 0.1π before it falls back. The shifts are found with the crystal's spectrum smoothed over about 0.2% of its highest frequency, so a resonance that needs a sharper feature of that spectrum, such as a flat band's edge, isn't counted. In 200 tests on coarser grids of frequencies and wavevectors, 96% gave the same result within 3%. In the others the lowest resonance moved by up to 60%, or was found on only one grid.", "The pure crystal was relaxed in each method, at 0 K and with no thermal expansion. HSE06's was relaxed in r²SCAN with the hybrid's change in the forces and stress added, as found in a supercell of 72 atoms.", "Its harmonic force constants come from moving each atom by ±0.02 Å, in r²SCAN in a supercell of 192 atoms. HSE06's and PBEsol's are those, plus the method's own difference from r²SCAN in 72 atoms. Each supercell has one k-point, away from Γ, and a cutoff of 420 eV. The dipoles' long-range part has VASP's Born charges in PBEsol, and the electronic permittivity in r²SCAN from our DFT code. It's multiplied by 1.06 in HSE06 and 0.89 in PBEsol, as fitted to their distant force constants.", "Its third- and fourth-order constants were fitted to the forces in small, randomly shaken supercells, in r²SCAN and in PBEsol. HSE06 has no fit of its own. It takes r²SCAN's, with the third order multiplied by 1.00, the ratio of the two methods' cubic forces in one shaken supercell.", "The conductivity is the lattice's alone, with three-phonon, four-phonon and natural isotope scattering, and is a mean over directions unless one is named. Relaxation times were summed over a mesh of 7,225 wavevectors, except in the three lowest branches, which our own script summed over 6,000 distinct ones that crowd towards Γ. There the three- and four-phonon rates are interpolated, with the three-phonon ones near Γ calculated on meshes two and four times as fine. For longer waves than were calculated, both are taken to fall as the square of the frequency. What the full solution of the Boltzmann equation adds to the relaxation times' result was taken from a mesh of 1,053 wavevectors, and the tunnelling between branches was added."], "known_error": "This method missed our pass mark against measurements at 300 K. For 11 impurities that give few free carriers, r²SCAN's added thermal resistivity is typically off by a factor of 1.6, either way, where the mark was 1.5. The worst three are off by 2.5 to 3, and the conductivity itself typically by 22%. Of 21 pairs of their samples that differ clearly, 15 are in the right order. A twelfth impurity gave no result. No oxide is in that check. The change in the force constants is cut off beyond the nearest atoms, in every method alike. Against r²SCAN's own forces for a frozen sound wave, on ten dopants, that put the bonds' part of the scattering off by about 10% in the middle of the acoustic band, and by a typical factor of 1.5 (2.7 at worst) at the lowest frequencies tested, either way. Against published calculations of 12 defects, r²SCAN's added resistivity is within 40% for nine. For three shallow dopants it's about two to four times smaller than theirs, which we haven't explained."}, "results": {"r²SCAN": {"mean_conductivity_at_300_K_W_per_m_K": {"pure": 47.4, "1e17 per cm³": 47.4, "1e18 per cm³": 47.3, "1e19 per cm³": 46.6, "1e20 per cm³": 41.1, "1e21 per cm³": 25.0}, "defects_per_cm3_that_lower_it_by": {"a tenth": 7e+19, "half": "over 1e21"}, "with_1e20_defects_per_cm3": {"fall_at_300_K_percent": 13, "added_thermal_resistivity_at_300_K_m_K_per_kW": 3.2, "conductivity_at_300_K_with_part_of_the_scattering_W_per_m_K": {"the change of mass alone": 42.9, "the change of the bonds alone": 43.5}, "other_conductivities_W_per_m_K": {"across c, at 300 K": {"pure": 41.5, "with_defects": 36.7}, "along c, at 300 K": {"pure": 59.2, "with_defects": 50.0}, "at 200 K": {"pure": 80.8, "with_defects": 64.9}, "at 400 K": {"pure": 33.2, "with_defects": 29.9}, "at 600 K": {"pure": 20.8, "with_defects": 19.5}, "with boundaries that limit free paths to 20 nm, at 300 K": {"pure": 12.1, "with_defects": 10.9}, "with boundaries that limit free paths to 100 nm, at 300 K": {"pure": 23.9, "with_defects": 20.4}, "with boundaries that limit free paths to 1000 nm, at 300 K": {"pure": 37.8, "with_defects": 32.0}}, "below_which_half_of_the_heat_is_carried_by_relaxation_times_at_300_K": {"frequency_THz": {"pure": 3.1}, "free_path_nm": {"pure": 80}}, "mean_scattering_rates_of_phonons_at_300_K_per_ns": {"1.5 THz": {"by_the_defects": 0.37, "by_their_mass_alone": 0.22, "by_their_bonds_alone": 0.11, "in_the_pure_crystal": 15}, "2 THz": {"by_the_defects": 1.3, "by_their_mass_alone": 0.74, "by_their_bonds_alone": 0.44, "in_the_pure_crystal": 26}, "3 THz": {"by_the_defects": 12, "by_their_mass_alone": 4.6, "by_their_bonds_alone": 7.4, "in_the_pure_crystal": 52}, "4 THz": {"by_the_defects": 36, "by_their_mass_alone": 22, "by_their_bonds_alone": 31, "in_the_pure_crystal": 90}, "6 THz": {"by_the_defects": 63, "by_their_mass_alone": 43, "by_their_bonds_alone": 31, "in_the_pure_crystal": 170}, "8 THz": {"by_the_defects": 78, "by_their_mass_alone": 36, "by_their_bonds_alone": 69, "in_the_pure_crystal": 230}}}, "lowest_resonance": {"frequency_THz": 4.4}, "the_guest's_neighbours": [{"to": "4 O", "distance_Å": 1.94, "stretching_constant_eV_per_Å2": 4.3}, {"to": "2 O", "distance_Å": 1.96, "stretching_constant_eV_per_Å2": 2.9}], "Sn's_neighbours_in_the_pure_crystal": [{"to": "6 O", "distance_Å": 2.07, "stretching_constant_eV_per_Å2": 7.8}], "principal_stiffnesses_against_moving_that_atom_alone_eV_per_Å2": {"Mn": [19.7, 21.3, 28.2], "Sn in the pure crystal": [20.3, 25.1, 33.6]}}, "HSE06": {"mean_conductivity_at_300_K_W_per_m_K": {"pure": 47.9, "1e17 per cm³": 47.9, "1e18 per cm³": 47.9, "1e19 per cm³": 47.1, "1e20 per cm³": 41.7, "1e21 per cm³": 25.3}, "defects_per_cm3_that_lower_it_by": {"a tenth": 7.2e+19, "half": "over 1e21"}, "with_1e20_defects_per_cm3": {"fall_at_300_K_percent": 13, "added_thermal_resistivity_at_300_K_m_K_per_kW": 3.1, "conductivity_at_300_K_with_part_of_the_scattering_W_per_m_K": {"the change of mass alone": 43.5, "the change of the bonds alone": 44.0}, "other_conductivities_W_per_m_K": {"across c, at 300 K": {"pure": 41.7, "with_defects": 37.0}, "along c, at 300 K": {"pure": 60.4, "with_defects": 51.1}, "at 200 K": {"pure": 82.1, "with_defects": 66.1}, "at 400 K": {"pure": 33.6, "with_defects": 30.4}, "at 600 K": {"pure": 21.0, "with_defects": 19.7}, "with boundaries that limit free paths to 20 nm, at 300 K": {"pure": 12.4, "with_defects": 11.1}, "with boundaries that limit free paths to 100 nm, at 300 K": {"pure": 24.1, "with_defects": 20.7}, "with boundaries that limit free paths to 1000 nm, at 300 K": {"pure": 38.1, "with_defects": 32.4}}, "below_which_half_of_the_heat_is_carried_by_relaxation_times_at_300_K": {"frequency_THz": {"pure": 3.1}, "free_path_nm": {"pure": 83}}, "mean_scattering_rates_of_phonons_at_300_K_per_ns": {"1.5 THz": {"by_the_defects": 0.37, "by_their_mass_alone": 0.22, "by_their_bonds_alone": 0.11, "in_the_pure_crystal": 14}, "2 THz": {"by_the_defects": 1.3, "by_their_mass_alone": 0.72, "by_their_bonds_alone": 0.47, "in_the_pure_crystal": 25}, "3 THz": {"by_the_defects": 12, "by_their_mass_alone": 4.5, "by_their_bonds_alone": 6.9, "in_the_pure_crystal": 51}, "4 THz": {"by_the_defects": 36, "by_their_mass_alone": 21, "by_their_bonds_alone": 31, "in_the_pure_crystal": 90}, "6 THz": {"by_the_defects": 65, "by_their_mass_alone": 43, "by_their_bonds_alone": 33, "in_the_pure_crystal": 170}, "8 THz": {"by_the_defects": 70, "by_their_mass_alone": 31, "by_their_bonds_alone": 64, "in_the_pure_crystal": 220}}}, "lowest_resonance": {"frequency_THz": 4.4}, "the_guest's_neighbours": [{"to": "4 O", "distance_Å": 1.94, "stretching_constant_eV_per_Å2": 3.9}, {"to": "2 O", "distance_Å": 1.95, "stretching_constant_eV_per_Å2": 2.6}], "Sn's_neighbours_in_the_pure_crystal": [{"to": "6 O", "distance_Å": 2.06, "stretching_constant_eV_per_Å2": 7.6}], "principal_stiffnesses_against_moving_that_atom_alone_eV_per_Å2": {"Mn": [20.0, 22.1, 29.1], "Sn in the pure crystal": [20.4, 24.5, 33.9]}}, "PBEsol": {"mean_conductivity_at_300_K_W_per_m_K": {"pure": 38.6, "1e17 per cm³": 38.6, "1e18 per cm³": 38.5, "1e19 per cm³": 37.9, "1e20 per cm³": 33.5, "1e21 per cm³": 20.5}, "defects_per_cm3_that_lower_it_by": {"a tenth": 6.9e+19, "half": "over 1e21"}, "with_1e20_defects_per_cm3": {"fall_at_300_K_percent": 13, "added_thermal_resistivity_at_300_K_m_K_per_kW": 4.0, "conductivity_at_300_K_with_part_of_the_scattering_W_per_m_K": {"the change of mass alone": 35.2, "the change of the bonds alone": 35.2}, "other_conductivities_W_per_m_K": {"across c, at 300 K": {"pure": 33.7, "with_defects": 29.9}, "along c, at 300 K": {"pure": 48.3, "with_defects": 40.7}, "at 200 K": {"pure": 65.4, "with_defects": 52.4}, "at 400 K": {"pure": 27.1, "with_defects": 24.4}, "at 600 K": {"pure": 16.9, "with_defects": 15.8}, "with boundaries that limit free paths to 20 nm, at 300 K": {"pure": 10.9, "with_defects": 9.78}, "with boundaries that limit free paths to 100 nm, at 300 K": {"pure": 20.7, "with_defects": 17.7}, "with boundaries that limit free paths to 1000 nm, at 300 K": {"pure": 31.4, "with_defects": 26.6}}, "below_which_half_of_the_heat_is_carried_by_relaxation_times_at_300_K": {"frequency_THz": {"pure": 3.0}, "free_path_nm": {"pure": 68}}, "mean_scattering_rates_of_phonons_at_300_K_per_ns": {"1.5 THz": {"by_the_defects": 0.47, "by_their_mass_alone": 0.26, "by_their_bonds_alone": 0.15, "in_the_pure_crystal": 19}, "2 THz": {"by_the_defects": 1.8, "by_their_mass_alone": 0.91, "by_their_bonds_alone": 0.68, "in_the_pure_crystal": 33}, "3 THz": {"by_the_defects": 22, "by_their_mass_alone": 7.0, "by_their_bonds_alone": 17, "in_the_pure_crystal": 65}, "4 THz": {"by_the_defects": 39, "by_their_mass_alone": 28, "by_their_bonds_alone": 30, "in_the_pure_crystal": 110}, "6 THz": {"by_the_defects": 53, "by_their_mass_alone": 31, "by_their_bonds_alone": 29, "in_the_pure_crystal": 170}, "8 THz": {"by_the_defects": 96, "by_their_mass_alone": 56, "by_their_bonds_alone": 67, "in_the_pure_crystal": 310}}}, "lowest_resonance": {"frequency_THz": 4.1}, "the_guest's_neighbours": [{"to": "4 O", "distance_Å": 1.93, "stretching_constant_eV_per_Å2": 3.7}, {"to": "2 O", "distance_Å": 1.95, "stretching_constant_eV_per_Å2": 2.5}], "Sn's_neighbours_in_the_pure_crystal": [{"to": "6 O", "distance_Å": 2.07, "stretching_constant_eV_per_Å2": 7.3}], "principal_stiffnesses_against_moving_that_atom_alone_eV_per_Å2": {"Mn": [17.7, 19.6, 26.8], "Sn in the pure crystal": [18.6, 22.7, 31.2]}}}, "agreement": "At 300 K, 1e20 of these defects per cm³ lower the mean conductivity by 13% in r²SCAN, 13% in HSE06 and 13% in PBEsol. So the methods roughly agree on the added resistivity, whose largest value is 1.27 times the smallest. Beside that of the Sn that it replaces, the guest's mean stiffness is 12% lower in r²SCAN, 10% lower in HSE06 and 12% lower in PBEsol. In every method the changes of mass and of the bonds scatter about equally. The lowest resonance is at 4.4 THz in r²SCAN, 4.4 THz in HSE06 and 4.1 THz in PBEsol.", "structure": {"host": {"cell_in_Å": {"r²SCAN": {"a": 4.765, "c": 3.207}, "HSE06": {"a": 4.756, "c": 3.194}, "PBEsol": {"a": 4.772, "c": 3.216}}, "sites_in_r²SCAN": [["Sn", "2a", 0.0, 0.0, 0.0], ["O", "4f", 0.3058, 0.3058, 0.0]], "starting_structure": "a measured one from the Crystallography Open Database"}, "the_guest's_place_in_r²SCAN_as_fractions_of_the_cell": [0.0, 0.0, 0.0], "nearby_atoms_in_r²SCAN_in_Å_from_the_guest_with_x_along_a_and_y_in_the_plane_of_a_and_b": [["Mn", 0.0, 0.0, 0.0], ["O", 0.89, -0.89, 1.48], ["O", -0.89, 0.89, 1.48], ["O", 0.89, -0.89, -1.48], ["O", -0.89, 0.89, -1.48], ["O", 1.38, 1.38, 0.0], ["O", -1.38, -1.38, 0.0], ["Sn", 0.0, 0.0, 3.15], ["Sn", 0.0, 0.0, -3.15]]}, "notes": {"on all the methods": ["These values are for this defect alone, spread at random, with no clusters or precipitates. The higher concentrations may be far more than the crystal can dissolve.", "Scattering by the defect's spin, or by its hopping between equivalent distortions, is left out.", "Spin–orbit coupling is left out.", "In r²SCAN, the added resistivity at 1e20 per cm³ changes by 1.8% without the finest mesh of wavevectors, by relaxation times, and by 5.9% if the second neighbours' own force constants come from the strain alone.", "The pure crystal's own force constants and scattering rates were calculated once beforehand, in 563 core-hours, which the runs below leave out."]}, "run_times": ["r²SCAN relaxation in VASP (72 atoms): 1,388 s on 16 vCPUs (AMD EPYC).", "r²SCAN force constants in VASP, 4 runs (72 atoms): 1,015 to 2,097 s each on 16 vCPUs (AMD EPYC, Intel Xeon).", "the change in the force constants, and the supercell's stability, 4 runs: 1 to 2 s each on 4 vCPUs (AMD EPYC).", "r²SCAN relaxation in VASP (192 atoms): 11,178 s on 32 vCPUs (AMD EPYC).", "r²SCAN force constants in VASP, 3 runs (192 atoms): 7,502 to 10,021 s each on 32 vCPUs (AMD EPYC, Intel Xeon).", "the T-matrix, and the Boltzmann equation in phono3py, 3 runs: 248 to 312 s each on 16 vCPUs (AMD EPYC, Intel Xeon).", "the scattering's phase shifts, for any resonances, 3 runs: 63 to 77 s each on 16 vCPUs (Intel Xeon).", "HSE06 relaxation in VASP (72 atoms): 1,436 s on 32 vCPUs (AMD EPYC).", "HSE06 single point, with the orbitals' phases, in VASP (72 atoms): 627 s on 32 vCPUs (AMD EPYC).", "HSE06 force constants in VASP, 3 runs (72 atoms): 2,887 to 4,159 s each on 32 vCPUs (AMD EPYC, Intel Xeon).", "PBEsol relaxation in VASP (72 atoms): 660 s on 16 vCPUs (AMD EPYC).", "PBEsol force constants in VASP (72 atoms): 1,922 s on 16 vCPUs (AMD EPYC)."]}